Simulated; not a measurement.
{"formula": "SrY2S4", "space_group": "Fd-3m", "property": "electric field gradients and quadrupole couplings", "method": {"name": "r²SCAN+rVV10", "program": "dft", "known_error": "In our tests on 74 crystals, 83 quadrupole couplings of various elements lay typically 10% from the measured ones, and within 25% four times in five, though small ones can be far off."}, "notes": ["The gradients are for atoms at rest. Vzz is the tensor's principal value of largest size. A coupling is the size of eQVzz/h, for the isotope's tabulated quadrupole moment Q (Stone, IAEA, INDC(NDS)-0833, 2021).", "The remaining notes are on the crystal's structure and ground state.", "The gap in r²SCAN+rVV10 is typically 20 to 30% too narrow, by our tests."], "caution": "The crystal's structure or ground state is in some doubt; see the notes after the results.", "values": {"sites": {"Sr": {"Vzz_1e21_V_per_m2": 0.0}, "Y": {"Vzz_1e21_V_per_m2": -3.78, "asymmetry": 0.0}, "S": {"Vzz_1e21_V_per_m2": -1.79, "asymmetry": 0.0, "Vzz_axis": "along ⟨111⟩ (towards a neighbouring Sr)", "isotope": "33S", "quadrupole_coupling_size_MHz": 3.01, "highest_NQR_line_MHz": 1.5}}}, "structure": {"origin_choice": 2, "cell": {"a": 11.644}, "sites": [["Sr", "8a", 0.125, 0.125, 0.125], ["Y", "16d", 0.5, 0.5, 0.5], ["S", "32e", 0.2646, 0.2646, 0.2646]], "relaxed_in": "r²SCAN+rVV10", "starting_structure": "a calculated one from the Open Quantum Materials Database"}, "ground_state": {"method": "r²SCAN+rVV10", "program": "dft", "energy_above_hull_meV_per_atom": 107, "magnetic_order": "none"}, "notes_on_the_results": {"notes": ["Among the atoms of S, Vzz lies along 4 different directions.", "By Löwdin's projections, S's p orbital along the axis of Vzz holds 1.64 electrons, and the two across it 1.62 each on average. These counts move charge from anions to cations, so they compare only between sites with like neighbours, and to about 0.03 electron. In our tests an imbalance of under 0.2 electron followed the gradient poorly.", "The remaining notes are on the crystal's structure and ground state.", "The crystal lies 107 meV per atom above another structure of this formula, one from the Materials Project in space group Pnma."]}, "run_times": {"this_property": ["r²SCAN+rVV10 single point with electric field gradients (14 atoms, 5×5×5 k-mesh): 19 s on 4 vCPUs (Intel Xeon).", "r²SCAN+rVV10 single point (14 atoms, 5×5×5 k-mesh): 42 s on 4 vCPUs (Intel Xeon).", "Together these used 4.1 vCPU-minutes."]}}